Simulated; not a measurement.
{"formula": "RuPt2Au", "space_group": "R-3m", "property": "orbital make-up of the electronic states", "method": {"name": "r²SCAN, with Löwdin's projections of the states", "program": "our DFT code", "known_error": "In our tests on 61 crystals, our DFT code and VASP agreed within 0.05 eV on a centre and 1 point on a share nine times in ten, but another choice of orbitals often changes a share by 10 to 60% of itself, and typically moves a centre by 0.1 eV, or by 0.3 for an early metal's d and 0.7 for a metal's p."}, "notes": ["Our DFT code projects the states on free atoms' orbitals, made orthogonal by Löwdin's method, and our own script averages over energy, so counts and shares are approximate.", "A shell's centre is the mean energy of the middle 80% of its filled states, over all its element's atoms, and its marks are the means around their 10% and 90% points. Its count includes its share of the bonds, so a formally empty shell has one too.", "Energies are from the Fermi level, and states are counted down to −12 eV. A shell may have gaps between its marks, so its centre is a mean and needn't be a level. Weight in a distant band can pull a mark far out, and the centre too.", "Densities of states are of both spins, and are converged to about 5%, except beside narrow peaks and in dips. Those at the Fermi level are averaged over about 0.1 eV, so beside a steep edge they take in its tail.", "The rest of the states lies in shells that aren't named, such as most elements' outer s, or in no orbital, as between the atoms. Most metals' empty p shells aren't projected on, so their neighbours' counts and shares take in part of that weight.", "These states are calculated without spin–orbit coupling, which would split Au 5d and Pt 5d."], "structure": {"cell": {"a": 2.779, "c": 27.6}, "sites": [["Ru", "3a", 0, 0, 0], ["Pt", "6c", 0, 0, 0.2551], ["Au", "3b", 0, 0, 0.5]], "relaxed_in": "r²SCAN", "starting_structure": "a calculated one from the Alexandria database"}, "values": {"filled_shells": {"Ru 4d": {"electrons_per_atom": 7.1, "centre_eV": -2.94, "lower_mark_eV": -5.8, "upper_mark_eV": -0.4}, "Pt 5d": {"electrons_per_atom": 8.9, "centre_eV": -3.61, "lower_mark_eV": -6.2, "upper_mark_eV": -0.9}, "Au 5d": {"electrons_per_atom": 9.7, "centre_eV": -4.42, "lower_mark_eV": -6.7, "upper_mark_eV": -2.0}}, "states_at_the_fermi_level_per_eV_per_atom": 1.06, "mean_states_per_eV_per_atom_in_ranges_from_the_fermi_level": {"−1.5 to 0 eV": 0.95, "−0.3 to 0 eV": 1.06, "0 to 0.3 eV": 0.91, "0 to 1.5 eV": 0.73}, "shares_at_the_fermi_level_percent": {"Pt 5d": 49, "Ru 4d": 40, "Au 5d": 4, "the rest": 7}, "states_at_the_fermi_level_per_eV_per_atom_of_its_element": {"Ru 4d": 1.69, "Pt 5d": 1.03, "Au 5d": 0.17}}, "ground_state": {"method": "r²SCAN", "program": "our DFT code", "energy_above_hull_meV_per_atom": 81, "magnetic_order": "none"}, "notes_on_the_results": {"notes": ["Within 1.5 eV of the Fermi level the density of states, per eV and atom and averaged over about 0.1 eV, is highest (1.28) at +0.65 eV. Within 1.5 eV of the Fermi level it is lowest (0.33) at the upper end of that range."]}, "run_times": {"this_property": ["Our DFT code, r²SCAN single point with density of states (4 atoms, 15×15×15 k-mesh, 27×27×27 k-mesh for the density of states): 17 s on 16 vCPUs (AMD EPYC)."]}}